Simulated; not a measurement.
{"formula": "Ba2InTaO6", "space_group": "Fm-3m", "property": "surface energy and band edges", "of": {"face": "(1 0 0)", "terminations": ["O, with 2 Ba at 0.09 Å beneath it as cut", "InTaO4, with O at 1.99 Å beneath it as cut"]}, "method": {"name": "r²SCAN on a slab, with HSE06 for the band edges that are marked so", "program": "dft", "known_error": "In our tests on ten faces, ionisation energies were on average 0.4 eV off in HSE06 and 0.8 in r²SCAN, and up to 1.1 and 1.7 too low (MgO), and seven faces' affinities 0.3 and 0.4 eV off on average, and up to 0.9 and 1.2; the surface energy is untested."}, "notes": ["The band edges are the crystal's own, and leave out the face's states in the gap, which either side may hold.", "The cut breaks 23.2 Ba–O (2.94 Å), 2.9 In–O (2.16 Å) and 2.9 Ta–O (1.99 Å) bonds per nm², for the two new faces together.", "The slab's two sides differ, so its energy and stress are their means, and any pair of numbers is in the order of the terminations.", "The slab is bare and stoichiometric. A learned potential (PET-OMat) chose its cut and starting positions, from which r²SCAN relaxed it, with its middle held. A reconstruction may have been missed.", "The values leave out spin–orbit coupling.", "The remaining notes are on the crystal's structure and ground state.", "In a wide-gap oxide of Ti, V, Nb, Ta, Mo or W, the gap in r²SCAN is typically 0 to 15% below the measured edge of absorption, by our tests."], "values": {"mean_surface_energy_J_per_m2": 1.2, "ionisation_energy_eV": [4.21, 6.23], "electron_affinity_eV": [-0.59, 1.43], "ionisation_energy_hse06_eV": [4.9, 6.87], "electron_affinity_hse06_eV": [-1.01, 0.95], "filled_surface_states_above_valence_top_eV": 0.63, "mean_tensile_surface_stress_averaged_over_directions_N_per_m": 2.2, "outer_atoms_move_out_from_slab_middle_A": [{"O": 0.0}, {"In": -0.01, "Ta": -0.14, "O": -0.02}]}, "structure": {"cell": {"a": 8.305}, "sites": [["Ba", "8c", 0.25, 0.25, 0.25], ["In", "4a", 0, 0, 0], ["Ta", "4b", 0.5, 0.5, 0.5], ["O", "24e", 0.2604, 0, 0]], "relaxed_in": "r²SCAN", "starting_structure": "a calculated one from the Materials Project", "slab": {"atoms": 50, "thickness_A": 20.8, "surface_cell": {"a": 5.87, "b": 5.87, "gamma": 90.0}}}, "ground_state": {"method": "r²SCAN", "program": "dft", "energy_above_hull_meV_per_atom": 0, "magnetic_order": "none"}, "notes_on_the_results": {"notes": ["The slab's lowest empty level lies 1.2 eV below the crystal's conduction band. It isn't counted as a state of the face, since it is bound by under 0.7 eV, if at all, and so probably spreads into the vacuum."]}, "run_times": {"this_property": ["The learned potential PET-OMat, first guess at the structure, which DFT may not use (10 atoms): 8 s on 4 vCPUs (AMD EPYC).", "The learned potential PET-OMat, screening and relaxations of candidate slabs, 3 runs (at most 128 atoms): from 85 s (1 face) to 6.2 min (8 faces) on 16 vCPUs (AMD EPYC), summing to 9.1 min.", "r²SCAN single point, 9 runs: from 11 s (10 atoms, 96 k-points) to 49 s (50 atoms, 16 k-points, cell with vacuum) on 4 vCPUs (AMD EPYC), summing to 4.1 min.", "r²SCAN single point, 4 runs (cell with vacuum): from 18 s (60 atoms, 6 k-points) to 42 s (100 atoms, 8 k-points) on 16 vCPUs (AMD EPYC), summing to 1.8 min.", "r²SCAN relaxation in a fixed cell, 6 runs (cell with vacuum): from 12 s (30 atoms, 9 k-points, 6 steps) to 75 s (100 atoms, 6 k-points, 8 steps) on 16 vCPUs (AMD EPYC), summing to 3.3 min.", "r²SCAN single point with band energies, 3 runs (cell with vacuum): from 36 s (50 atoms, 16 k-points, bands at 17 k-points) to 1.9 min (100 atoms, 8 k-points, bands at 18 k-points) on 16 vCPUs (AMD EPYC), summing to 3.6 min.", "r²SCAN single point with band energies (10 atoms, 4×4×4 k-mesh, bands at 1 k-point): 7 s on 4 vCPUs (AMD EPYC).", "HSE06 single point with band energies (10 atoms, 4×4×4 k-mesh, bands at 1 k-point): 12 s on 16 vCPUs (AMD EPYC).", "HSE06 single point, 3 runs (cell with vacuum): from 3.0 min (30 atoms, 9 k-points) to 22 min (60 atoms, 6 k-points) on 16 vCPUs (AMD EPYC), summing to 31 min.", "Together these used 13 vCPU-hours.", "These runs were for 3 cuts of its faces together."]}}